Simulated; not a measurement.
{"formula": "Mn3WO6", "space_group": "R3", "property": "band gap", "method": {"name": "HSE06, without phonons or spin–orbit coupling, but for the values that name the coupling", "program": "dft", "known_error": "In our tests on 44 magnetic insulators of 3d metals, HSE06 missed the measured gap, mostly an edge of absorption, by 0.7 eV on average, and was usually too wide."}, "notes": ["The least direct gap is taken within one spin.", "HSE06's band edges were sought on its k-mesh, at points where the ground state's bands lie at or near their edges, and where its own levels pointed to a narrower gap. So a place that symmetry doesn't fix is usually taken from those bands, and is only rough.", "Excitations within a partly filled d shell can absorb light far below this gap.", "That is with the moments along c, and is only an estimate, since a magnet's band edges may be other states in the two methods.", "Coordinates of k are in the reciprocal axes of the conventional cell.", "The remaining notes are on the crystal's structure and ground state.", "r²SCAN+U can choose the wrong magnetic order, or give one to a crystal that really has none."], "values": {"band_gap_eV": 3.05, "gap_type": "indirect", "valence_top_at": "near k = (0, 0, 1.07)", "conduction_bottom_at": "zone-boundary point k = (0.5, 0, 0.5)", "least_direct_gap_eV": 3.11, "least_direct_gap_at": "zone-boundary point k = (0.5, 0, 0.5)", "band_gap_with_spin_orbit_eV": 2.96, "sizes_of_the_largest_moments_within_atomic_spheres_μB": {"Mn": 4.21}}, "measured": ["Measured: ordered moment 4.2 μB (Ni3TeO6-type, for Mn, 5 K, neutron powder diffraction).", "Measured: ordered moment 4.4 μB (Ni3TeO6-type, for Mn, 5 K, neutron powder diffraction)."], "structure": {"cell": {"a": 5.325, "c": 14.071}, "sites": [["Mn", "3a", 0, 0, 0], ["Mn", "3a", 0, 0, 0.2254], ["Mn", "3a", 0, 0, 0.505], ["W", "3a", 0, 0, 0.7167], ["O", "9b", 0.011, 0.3783, 0.4489], ["O", "9b", 0.0575, 0.6812, 0.2903]], "relaxed_in": "r²SCAN+U (U = 1.7 eV on Mn and 3 eV on W)", "starting_structure": "a calculated one from the Open Quantum Materials Database"}, "ground_state": {"method": "r²SCAN+U", "program": "dft", "energy_above_hull_meV_per_atom": 9, "band_gap_eV": 2.18, "band_gap_with_spin_orbit_eV": 2.09, "magnetic_order": "ferrimagnetic"}, "notes_on_the_results": {"notes": ["Both edges belong to the majority spin.", "The gap with spin–orbit coupling is HSE06's, less the 0.09 eV that the coupling takes from the gap in r²SCAN+U on this structure."]}, "run_times": {"this_property": ["HSE06 single point with band energies (10 atoms, 4×4×4 k-mesh, bands at 4 k-points, spin-polarised): 38 s on 16 vCPUs (AMD EPYC)."]}}